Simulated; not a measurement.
{"formula": "MgAu2Ga2", "space_group": "P6_3/mmc", "property": "electric field gradients and quadrupole couplings", "method": {"name": "r²SCAN", "program": "dft", "known_error": "In our tests on 74 crystals, 83 quadrupole couplings of various elements lay typically 10% from the measured ones, and within 25% four times in five, though small ones can be far off."}, "notes": ["Spin–orbit coupling is left out, which can move the gradients at and beside Au. In our tests it moved some heavy elements' by next to nothing, and Bi's in Bi₂Se₃ by over half."], "caution": "Some of these results are doubtful; see the notes after them.", "values": {"sites": null}, "structure": {"cell": {"a": 4.313, "c": 12.184}, "sites": [["Mg", "2b", 0, 0, 0.25], ["Au", "4f", "1/3", "2/3", 0.1348], ["Ga", "4f", "1/3", "2/3", 0.5782]], "relaxed_in": "r²SCAN", "starting_structure": "a calculated one, made by putting other elements into a structure from the Materials Project or the Crystallography Open Database and relaxing it with the learned potential PET-OMat"}, "ground_state": {"method": "r²SCAN", "program": "dft", "energy_above_hull_meV_per_atom": 22, "magnetic_order": "none"}, "notes_on_the_results": {"notes": ["The gradients are for atoms at rest. Vzz is the tensor's principal value of largest size, in 10²¹ V/m², and η its asymmetry. C_Q is the size of eQVzz/h, for ¹⁹⁷Au, which has spin 3/2 and Q = +547 mb (Stone, IAEA, INDC(NDS)-0833, 2021). None is given as a value, since a gradient at Au didn't settle.", "The gradient at Au didn't settle, since its Vzz of about −1.83 changes by 0.48 on a coarser mesh of k-points.", "Vzz at other sites: Mg +0.54, Ga +0.94.", "At another element's site that isn't called unsure, a coarser mesh of k-points may change the gradient by up to a quarter, or by 0.04 × 10²¹ V/m² where it is small."]}, "run_times": {"this_property": ["r²SCAN single point with electric field gradients, 2 runs (10 atoms, 800 eV cutoff): 24 s (1,350 k-points) and 42 s (2,527 k-points) on 16 vCPUs (AMD EPYC)."]}}